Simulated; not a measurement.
{"formula": "Co7Ir3", "space_group": "C2/m", "property": "Mössbauer parameters", "of": {"nucleus": "193Ir"}, "method": {"name": "r²SCAN", "program": "dft", "known_error": "These runs use the DFT code's usual PAW data, as the ground state did."}, "notes": ["The hyperfine field rests on the calculated magnetic order, leaves out its orbital and dipolar parts, which can be as large, and isn't given as a value. It has hardly been tested at this nucleus, and may be several times off.", "Spin–orbit coupling is left out, which can move the gradients at and beside Ir. In our tests it moved some heavy elements' by next to nothing, and Bi's in Bi₂Se₃ by over half.", "The gradients are those of the magnetic state, whose order, uneven filling of the orbitals or slight distortion can give a site a gradient or an asymmetry that the structure's symmetry forbids.", "The remaining notes are on the crystal's structure and ground state.", "r²SCAN puts the magnetic metals Cr, Fe and Co too low in energy beside many of their compounds, so one that has been made can seem unstable, most of all where that element is among its competing phases.", "The magnetic orders were compared without spin–orbit coupling, which is strong on Ir, and can change which is lowest.", "r²SCAN can give a metal moments that are too large, or that the real one lacks, and can choose the wrong order."], "values": {"sites": {"Ir1": {"isomer_shift_mm_per_s": 0.6, "quadrupole_splitting_mm_per_s": 0.24, "Vzz_1e21_V_per_m2": 1.49, "asymmetry": 0.44, "Vzz_axis": "towards a neighbouring Co", "contact_hyperfine_field_T": null}, "Ir2": {"isomer_shift_mm_per_s": 0.6, "quadrupole_splitting_mm_per_s": 0.49, "Vzz_1e21_V_per_m2": 2.99, "asymmetry": 0.65, "Vzz_axis": "at 53° to its shortest bond (to Co)", "contact_hyperfine_field_T": null}}, "mean_isomer_shift_mm_per_s": 0.6}, "structure": {"cell": {"a": 13.174, "b": 3.662, "c": 5.169, "beta": 101.87}, "sites": [["Co", "2a", 0, 0, 0], ["Co", "4i", 0.2002, 0, 0.597], ["Co", "4i", 0.4014, 0, 0.6988], ["Co", "4i", 0.4018, 0, 0.1978], ["Ir", "2c", 0, 0, 0.5], ["Ir", "4i", 0.1974, 0, 0.1063]], "relaxed_in": "r²SCAN", "starting_structure": "a calculated one from the Alexandria database"}, "ground_state": {"method": "r²SCAN", "program": "dft", "energy_above_hull_meV_per_atom": 37, "magnetic_order": "ferromagnetic"}, "notes_on_the_results": {"notes": ["The parameters are for atoms at rest. Velocities are for the γ ray of 73 keV. The splitting has the sign of eQVzz, for the ground level's tabulated quadrupole moment Q of +751 mb (Stone, IAEA, INDC(NDS)-0833, 2021). A site's number counts its element's sites in the structure's order.", "At Ir1 the calculation gives a contact hyperfine field of −99.0 T, counted as positive along the crystal's net spin moment.", "At Ir2 the calculation gives a contact hyperfine field of −89.7 T, counted as positive along the crystal's net spin moment.", "By Löwdin's projections in the DFT code, Ir1's d orbitals hold 8.17 electrons, and dxy + dx²−y² − (dxz + dyz)/2 − dz² is −0.01, with z along the axis of Vzz; Ir2's d orbitals hold 8.11 electrons, and dxy + dx²−y² − (dxz + dyz)/2 − dz² is −0.06, with z along the axis of Vzz. These counts move charge from anions to cations, so they compare only between sites with like neighbours, and to about 0.03 electron. A positive imbalance makes Vzz more positive, but uneven p orbitals, which aren't counted, often outweigh it.", "The isomer shift is against Ir metal, from the density at the nucleus by a straight line that is fitted to the measured shifts of 7 sites. So few sites make the known error itself unsure, and five of them are complex ions, which we calculated in salts of our own choice."]}, "run_times": {"this_property": ["r²SCAN single point with electric field gradients (10 atoms, 3,600 k-points, spin-polarised): 3.2 min on 16 vCPUs (Intel Xeon).", "r²SCAN single point with electric field gradients on a coarser k-mesh as a check (10 atoms, 1,600 k-points, spin-polarised): 3.4 min on 16 vCPUs (Intel Xeon).", "r²SCAN single point (10 atoms, 768 k-points, spin-polarised): 98 s on 16 vCPUs (AMD EPYC).", "Together these used 2.2 vCPU-hours."]}}